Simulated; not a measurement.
{"formula": "RuSi", "space_group": "P2_13", "property": "a dopant's or impurity's charge states, levels and formation energy", "of": {"defect": "interstitial P"}, "series": ["Guests between the atoms in RuSi (P2_13)", "P between the atoms in different crystals"], "results": {"r²SCAN": {"method": {"name": "r²SCAN supercell at one k-point, searched from several starting structures in PBEsol, corrected for its size, and set against HSE06's band edges", "program": "VASP 6.6.1 for the supercells and the alignment of the band edges, and our DFT code for the host's permittivities, gap in HSE06 and competing phases, with our own scripts for the search, the relaxations and the size correction", "known_error": "As it's run here, against 10 measured levels of interstitials (all in Si or Ge), this method was 0.08 eV off on average, or 7% of the gap (18% at worst), where guessing mid-gap is 27% off. Any that it didn't find in the gap (2) count as at its edge. That passed our mark. For impurities of all sorts it missed our pass mark in Ge, since it lacked over a fifth of the levels and it often mistook the change from one guest to another: 29 levels were 24% of the gap off on average, and mostly too high. The tests of the method as it's run here weren't blind: the calculation, and our rules for which values count, were refined after results on those cases had been seen, though nothing was fitted to them. Formation energies were checked only for 8 interstitial 3d metals in Si, and were 0.43 eV (16%) from measured ones on average, and mostly too low."}, "values": {"stable_charges": null, "transition_levels": null, "formation_energy_with_fermi_level_at_valence_band_top_eV": null, "formation_energy_with_fermi_level_in_mid_gap_eV": null}}, "HSE06": {"no_result": "The study in r²SCAN left it no structure to run on."}, "DD-RSH-CAM": {"no_result": "The study in r²SCAN left it no structure to run on."}}, "agreement": "No functional gave this defect settled charges or levels, so there are none to compare.", "structure": {"host": {"relaxed_in": "r²SCAN", "relaxed_by": "our DFT code", "cell": {"a": 4.705}, "sites": [["Ru", "4a", 0.1206, 0.1206, 0.1206], ["Si", "4a", 0.4124, 0.4124, 0.4124]], "starting_structure": "a calculated one from the Materials Project"}}, "notes": {"on all the methods": ["Every value leaves out spin–orbit coupling, which in r²SCAN narrows the host's gap by 0.07 eV (25%).", "The host was relaxed with its symmetry kept. On a coarser k-mesh that both codes took, VASP's gap with the supercell's PAW files differs from our DFT code's in HSE06 by −0.002 eV (−0.3%), and in DD-RSH-CAM by −0.002 eV (−0.4%).", "DD-RSH-CAM's share of exact exchange comes from the electronic permittivity in r²SCAN, and wasn't made self-consistent. Fitted to the screening in the random-phase approximation on r²SCAN's bands, its inverse range is 1.54 Å⁻¹.", "The search can miss a lower structure. In the quickest 59 settled defects of a random sample, twelve further random starting structures at each charge that they held lowered the least energy at some Fermi level by over 0.1 eV in 8, in r²SCAN's first supercell, and by up to 1.3 eV (26% of that gap). This record's search had no such random structures."], "on r²SCAN": ["Charges from +1 to −3 were calculated, in a supercell of 72 atoms whose images lie 10.5 Å apart. There, at one mean-value k-point, away from Γ, VASP relaxed 27 defect structures with PBEsol, and then, with r²SCAN, the best at each charge that the defect held. A relaxation stops, often at its first step in the second functional, once it is predicted to gain under 4 meV more in the first or 8 meV in the second (16 after its first step), and that gain is counted. One that runs out of steps may have up to 50 meV left. The size correction (after Kumagai and Oba) uses a static permittivity of 50. Across a direct gap of only 0.43 eV that permittivity may be too large, and so the correction too small.", "The band edges are HSE06's, by our DFT code, 0.7 eV apart, with the top placed by VASP. Aligned by the mean electrostatic potential, HSE06's valence-band top lies 0.31 eV below r²SCAN's, and its conduction-band bottom 0.14 eV above r²SCAN's, whose gap is 0.29 eV with the supercell's settings. Unless it is said below, a deep level stays put while those edges move, so its depth changes by that edge's shift.", "The defect's levels aren't settled, since at every charge that was calculated some of the charge was in a band, and not on the defect.", "These further numbers aren't settled. A state at a charge of +1 isn't counted, since some of the charge is in a band. r²SCAN has only that state, and so no level. The formation energy in mid-gap is then 5.80 eV, under the conditions of growth that favour the defect most.", "Only its likeliest places were calculated, so a lower one may have been missed.", "A guest that takes a host atom's site, and leaves that atom between the others, can count as this defect too, but the search often misses such forms. The values aren't compared with those of the two as separate defects, which may cost less."]}, "run_times": ["HSE06 single point, with a search for lower states, in our DFT code (72 atoms): 328 s on 8 vCPUs (AMD EPYC).", "HSE06 relaxation, with a search for lower states, in our DFT code (72 atoms): 187 s on 8 vCPUs (AMD EPYC).", "HSE06 band edges of the host in our DFT code (8 atoms): 9 s on 16 vCPUs (AMD EPYC).", "HSE06 relaxation of the host's own cell in our DFT code (8 atoms): 15 s on 8 vCPUs (AMD EPYC).", "HSE06 band edges of the host in our DFT code (8 atoms): 16 s on 8 vCPUs (Intel Xeon).", "DD-RSH-CAM single point, with a search for lower states, in our DFT code (72 atoms): 441 s on 8 vCPUs (AMD EPYC).", "DD-RSH-CAM relaxation, with a search for lower states, in our DFT code (72 atoms): 166 s on 8 vCPUs (AMD EPYC).", "DD-RSH-CAM band edges of the host in our DFT code (8 atoms): 11 s on 16 vCPUs (AMD EPYC).", "DD-RSH-CAM relaxation of the host's own cell in our DFT code (8 atoms): 20 s on 8 vCPUs (AMD EPYC).", "DD-RSH-CAM band edges of the host in our DFT code (8 atoms): 23 s on 8 vCPUs (AMD EPYC)."]}